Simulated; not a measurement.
{"formula": "CaV2(PO4)3", "space_group": "C2", "property": "magnetic ground state among collinear orders", "method": {"name": "r²SCAN+U (U = 1 eV on V)", "program": "dft", "known_error": "On oxides and halides with a U in our tests, it told rightly whether a magnet has a net moment or is an antiferromagnet in 158 of 184, missed measured ordered moments by 0.3 μB on average, and gave an order to 10 of 11 that really have none. Its competing phases and elements may have used one too. Put on one zero, their energies agreed within 0.13 meV per atom in nine of ten, but about one magnetic run in fifty ended in another state."}, "notes": ["The moments are spins alone, and a site's is that within a sphere whose radius is about 0.4 of its atom's shortest bond.", "A label such as V2 counts that element's sites, in the structure's order.", "In our tests on oxides, the gap in r²SCAN with a U missed measured ones by 0.5 eV on average, and was about as often too wide as too narrow.", "With a U, an order of the d orbitals can distort a crystal far more than it really does."], "caution": "Some of these results are doubtful; see the notes after them.", "values": {"magnetic_order": "antiferromagnetic", "kind_of_order_is_decided_in_this_method": true, "net_moment_μB_per_formula_unit": 0.0, "site_moments_μB": {"V2": [1.51, -1.51], "V1": [0.85, -0.85]}, "list_of_orders": [{"order": "the ground state's order (spins opposed in all of the V1–V1 pairs at 4.49 Å, none of the V2–V2 pairs at 4.56 Å and none of the V1–V2 pairs at 5.02 Å)", "energy_meV_per_magnetic_atom": -0.8}, {"order": "parallel spins", "energy_meV_per_magnetic_atom": 0}, {"order": "spins opposed in all of the V1–V1 pairs at 4.49 Å, all of the V2–V2 pairs at 4.56 Å and none of the V1–V2 pairs at 5.02 Å", "energy_meV_per_magnetic_atom": 1.1}]}, "structure": {"cell": {"a": 14.792, "b": 8.54, "c": 8.753, "beta": 124.6}, "sites": [["Ca", "4c", 0.249, 0, 0.2469], ["V", "4c", 0.1037, 0.0015, 0.8116], ["V", "4c", 0.1049, 0.5007, 0.3164], ["P", "2a", 0, 0.2118, 0], ["P", "2b", 0, 0.2881, 0.5], ["P", "4c", 0.1443, 0.6463, 0.9991], ["P", "4c", 0.1436, 0.8577, 0.5003], ["O", "4c", 0.0363, 0.9115, 0.3215], ["O", "4c", 0.0445, 0.5808, 0.8207], ["O", "4c", 0.0605, 0.1876, 0.6772], ["O", "4c", 0.0698, 0.3068, 0.1765], ["O", "4c", 0.0808, 0.1029, 0.9908], ["O", "4c", 0.0879, 0.3878, 0.5076], ["O", "4c", 0.1479, 0.619, 0.1728], ["O", "4c", 0.1502, 0.9043, 0.6757], ["O", "4c", 0.1531, 0.6793, 0.505], ["O", "4c", 0.1542, 0.8264, 0.9872], ["O", "4c", 0.2361, 0.9351, 0.4978], ["O", "4c", 0.2448, 0.5751, 0.011]], "relaxed_in": "r²SCAN+U (U = 1 eV on V)", "starting_structure": "a guess, made by putting other elements into another crystal's structure, and relaxing or resizing it with learned potentials"}, "ground_state": {"method": "r²SCAN+U", "program": "dft", "energy_above_hull_meV_per_atom": 1}, "notes_on_the_results": {"notes": ["By their coarse meshes of k-points, the list's energies can be several meV off.", "The crystal's structure is within 0.1 Å of space group R32.", "The crystal's relaxation began in space group R-3c with 36 atoms in the primitive cell, and didn't keep that symmetry.", "Spins are opposed in all of the V1–V1 pairs at 4.49 Å and in none of the V2–V2 pairs at 4.56 Å.", "This is the lowest state found from 20 collinear starts. The list's distances and energies, per V, are from rougher runs with fewer k-points, on the structure relaxed from parallel spins. With the two compared states relaxed and with the full k-points, this state lies 1.0 meV per V below parallel spins. The list leaves out further states, from +1.3 up.", "The electrons with a U may settle in several states, and this is the lowest that a search found in this cell. The orbitals with a U have less symmetry than the starting structure, and the atoms were free to follow. A run that starts from free atoms' orbitals, with high parallel spins, ends instead in a metal. That lies 9 meV per atom above the lowest state that a search of the orbitals finds, with both on a starting guess that a learned potential had relaxed and DFT hadn't."]}}